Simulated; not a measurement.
{"material": "amorphous Al₆₅Ti₁₉La₁₆ oxide", "nominal_atomic_percent": {"Al": 25.05, "La": 6.17, "O": 61.46, "Ti": 7.32}, "how_its_cells_were_made": "The learned potential PET-MAD-S 1.6 cooled 6 melts of about 97 atoms (starting temperature 2800 to 3600 K) at 62 to 80 K/ps, with its pressure corrected to DFT's, to 45% of their starting temperature, and then to 300 K in a few ps. VASP, in r²SCAN+rVV10 without spin, then relaxed each glass's atoms and volume at 0 K. Springs kept the hot anions from pairing. So fast a quench leaves more disorder than a real glass has, and the composition may really crystallise or unmix.", "cell": "Number 4 of 6. One cell's values scatter about the glass's.", "atoms_in_the_cell": {"Al": 24, "La": 6, "O": 59, "Ti": 7}, "structure": {"method": "A learned potential's quench, last relaxed in r²SCAN+rVV10 by our DFT code.", "cubic_cell_side_angstrom": 10.496, "positions_angstrom": {"Al": [[5.11, 0.26, 1.2], [6.56, 10.43, 7.57], [8.92, 5.95, 1.47], [0.95, 3.25, 1.92], [5.91, 10.27, 4.69], [9.02, 9.83, 5.8], [6.65, 4.19, 5.64], [3.75, 4.48, 6.37], [1.05, 8.47, 6.73], [9.36, 2.23, 4.25], [10.27, 0.55, 1.65], [2.46, 6.62, 8.62], [0.82, 4.34, 4.83], [9.47, 4.59, 6.82], [2.46, 1.92, 8.19], [7.48, 0.45, 2.18], [9.14, 8.62, 2.99], [9.56, 10.13, 8.91], [2.98, 0.12, 5.96], [3.54, 9.74, 8.65], [1.73, 9.25, 3.31], [0.09, 1.74, 6.77], [10.41, 6.93, 4.44], [4.88, 2.03, 6.93]], "La": [[6.86, 8.3, 10.02], [5.91, 7.1, 2.89], [4.74, 7.5, 6.44], [3.75, 2.34, 3.66], [4.28, 4.19, 0.2], [7.98, 2.15, 9.54]], "O": [[9.61, 0.49, 0.06], [9.51, 8.51, 9.72], [1.15, 5.76, 3.76], [0.17, 3.25, 3.5], [6.91, 5.3, 4.21], [9.74, 0.85, 5.29], [8.0, 6.62, 8.58], [2.52, 4.08, 2.15], [5.13, 3.24, 5.52], [4.07, 6.02, 4.21], [2.42, 7.74, 2.62], [6.37, 1.65, 7.75], [4.68, 0.73, 5.54], [6.44, 4.01, 9.57], [9.51, 6.91, 2.84], [1.74, 1.21, 6.52], [7.7, 2.91, 4.49], [7.24, 10.17, 5.92], [1.92, 0.23, 9.21], [2.74, 9.09, 6.95], [5.99, 0.59, 3.13], [0.96, 2.87, 8.08], [10.15, 3.24, 5.87], [3.98, 1.58, 1.49], [1.09, 8.22, 4.96], [3.11, 8.05, 9.52], [5.57, 5.3, 6.68], [10.13, 6.11, 0.22], [5.49, 3.75, 2.32], [8.44, 4.31, 1.88], [2.63, 10.45, 4.22], [9.03, 8.43, 4.73], [2.49, 3.89, 5.21], [5.05, 8.91, 1.47], [0.07, 9.6, 2.66], [6.7, 0.82, 0.66], [3.08, 6.02, 7.09], [7.75, 10.06, 8.76], [10.14, 5.69, 5.65], [7.79, 4.27, 6.99], [5.45, 8.62, 4.56], [2.57, 2.6, 9.99], [0.9, 7.27, 8.05], [2.35, 9.74, 1.47], [4.16, 10.37, 10.22], [5.37, 6.47, 9.04], [1.24, 1.51, 1.74], [3.99, 6.4, 1.39], [8.94, 1.32, 2.65], [7.37, 6.67, 1.09], [10.06, 4.9, 8.42], [5.32, 9.22, 7.99], [7.76, 9.23, 2.19], [2.27, 5.28, 9.7], [3.74, 3.24, 7.66], [3.81, 0.79, 7.74], [9.49, 1.24, 8.03], [10.08, 9.38, 7.17], [0.05, 3.46, 0.43]], "Ti": [[0.89, 4.04, 9.47], [9.82, 6.85, 9.14], [6.6, 5.36, 8.38], [2.83, 5.9, 2.96], [2.53, 0.88, 0.35], [3.37, 8.27, 0.95], [7.13, 3.93, 3.01]]}}, "density": {"method": "The volume that VASP's r²SCAN+rVV10 gave after the learned potential's quench.", "known_error": "It was 4% from the measured density (root mean square) in 45 oxide glasses and dense films.", "g_per_cm3": 3.96}, "thermal_conductivity": {"method": "Calculated by the harmonic theory of Allen and Feldman, in r²SCAN+rVV10 without spin, by our plane-wave PAW DFT code. That relaxed the cell's atoms again at its volume, to 0.003 eV/Å, and found its force constants by perturbation theory, at 500 eV and Γ. They were interpolated to 4×4×4 wavevectors, with the long-ranged forces of the Born charges. A mode's diffusivity sums its couplings to the others by the heat flux, and we gave that sum's delta function a Gaussian's standard deviation of 1.4 meV, which is four spacings of the lower half of the modes. The modes have Bose–Einstein statistics, and the structure is frozen at every temperature. Anharmonicity, the long free paths of sound waves, any electrons' heat and a film's interfaces are left out.", "known_error": "It usually reads low, and it failed its check on films. For about 55 bulk oxide glasses at room temperature, it gave a median 0.8 of the measured value, and 0.65 to 1.1 for eight in ten. About a quarter of those were measured as diffusivities, which we multiplied by our own heat capacities. For 19 oxide and nitride films the median was 0.8 too, but that range was 0.5 to 1.6, and it predicted the changes between one laboratory's films no better than assuming none. In–Zn and In–Ga–Zn oxides read 0.45 to 0.75, and no oxide of Hf or Zr could be checked. Other temperatures are nearly unchecked, and the cold values can be much lower still, as Si₃N₄'s was at 100 K.", "at_300_k_w_per_m_k": 1.09, "along_x_y_and_z_at_300_k_w_per_m_k": [1.09, 1.05, 1.12], "by_temperature_w_per_m_k": {"100 K": 0.442, "150 K": 0.68, "200 K": 0.859, "250 K": 0.99, "300 K": 1.09, "400 K": 1.21, "500 K": 1.28, "600 K": 1.32}}, "dielectric_response": {"method": "Perturbation theory in r²SCAN+rVV10 by our DFT code, on a shifted 2×2×2 mesh, with the ions' part from the harmonic modes at Γ. One soft mode can dominate that part in a cell.", "known_error": "These weren't themselves checked against measurements. In 356 oxide cells both constants were a median 2% above those of a method in VASP, whose static constant erred by about 25% against measured oxides. That one was 1.6 to 1.8 times too high for five of nine films with much La or Zr, and only 0.4 to 0.6 of the four highest measured constants, those of Nb₂O₅, SrTa₂O₆, LaLuO₃ and a bismuth borate.", "electronic_dielectric_constant": 3.44, "static_dielectric_constant": 13.3, "mean_born_charges_e": {"Al": 2.87, "La": 4.05, "O": -2.06, "Ti": 4.04}}, "run_times": ["r²SCAN+rVV10 relaxation, perturbation theory with a field and Allen–Feldman sums in our DFT code (96 atoms): 397 s on 16 vCPUs (AMD EPYC)."]}